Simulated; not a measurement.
{"formula": "GaAlO3", "space_group": "Pna2_1", "property": "lattice thermal conductivity", "of": {"temperature_K": 600}, "method": {"name": "the phonons' Boltzmann equation with three-phonon, four-phonon and isotope scattering, and wave-like tunnelling between branches, on forces from r²SCAN", "program": "The DFT code, phono3py 4.13 and FourPhonon 1.3, with our own scripts for the force constants", "known_error": "In our test of r²SCAN near 300 K on 44 crystals that are bonded in three dimensions, it lay typically 13% above single crystals' measured values and 50% above polycrystals', and one in ten was off by a factor of 2."}, "notes": ["Ga and Al are ordered here on sites with like surroundings, over which a real sample may mix them at random. The conductivity is the ordered model's. Scattering by disorder is left out, so the disordered alloy's may be several times lower, above all where it mixes unlike masses.", "The conductivity is a mean over directions, for the perfect lattice as it is at 0 K, whether or not that survives to this temperature.", "The force constants were fitted to the forces in 70 randomly displaced supercells, with Born charges found by perturbation theory with r²SCAN.", "The strongest bonds set the cubic forces' share, which says little of a loosely held atom.", "The carriers' medians are weighted by the heat that each mode carries, and that of the free path needn't be the product of the other two. These medians follow whichever modes still carry the heat, so more scattering can raise them.", "Branches are counted from the lowest at each wavevector.", "The phonons' mesh has 105 wavevectors, and a listed mode's share of the heat is that of all its equivalent wavevectors together. The modes nearest Γ also stand for the longer waves that the mesh misses, so their shares, and those of the lowest frequencies, depend on the mesh. The four-phonon rates are sampled at random, so the lifetime and share of a mode that is scattered mostly that way can be far off.", "Tunnelling between branches is in the conductivity, and is left out of the shares of the heat and of the medians.", "The grains' walls are taken to scatter every phonon. The values by axis within one grain have the bulk crystal's tunnelling.", "An element's sites are numbered in the order in which the structure lists them.", "Wavevectors q are in the reciprocal axes of the conventional cell.", "The remaining notes are on the crystal's structure and ground state.", "The gap in r²SCAN is typically 20 to 30% too narrow, by our tests."], "values": {"conductivity_W_per_m_K": 2.7, "conductivity_by_axis_W_per_m_K": {"a": 3.0, "b": 2.5, "c": 2.6}, "isotopically_pure_conductivity_W_per_m_K": 2.7, "conductivity_in_100_nm_grains_W_per_m_K": 2.5, "conductivity_by_axis_within_one_100_nm_grain_W_per_m_K": {"a": 2.8, "b": 2.2, "c": 2.4}, "frequency_below_which_heat_is_carried_in_100_nm_grains_cm-1": {"50%": 82, "90%": 378}, "percent_of_heat_by_the_lowest_three_branches_in_100_nm_grains": 60, "lattice_thermal_diffusivity_mm2_per_s": 0.7, "isochoric_heat_capacity_MJ_per_m3_K": 3.87, "heat_carriers": {"median_free_path_nm": 10, "median_speed_km_per_s": 3.9, "median_lifetime_ps": 2.8, "percent_of_heat_capacity_that_carries_half_the_heat": 0.41}, "frequency_below_which_heat_is_carried_cm-1": {"50%": 77, "90%": 337}, "percent_of_heat_by_frequency_cm-1": {"0 to 100": 68, "100 to 200": 15, "200 to 300": 5, "300 to 400": 3, "400 to 500": 3, "500 to 600": 1, "over 600": 4}, "percent_of_heat_by_branch": {"1": 22, "2": 29, "3": 13, "4": 3, "5": 11, "6": 0, "7 to 120": 22}, "modes_that_carry_the_most_heat": [{"branch": 2, "at": "q = (0, 1/5, 1/3)", "equivalent_wavevectors": 4, "frequency_cm-1": 63, "speed_km_per_s": 4.0, "lifetime_ps": 6.6, "percent_of_heat": 5.1}, {"branch": 5, "at": "q = (0, 0, 1/3)", "equivalent_wavevectors": 2, "frequency_cm-1": 98, "speed_km_per_s": 6.7, "lifetime_ps": 3.5, "percent_of_heat": 5.0}, {"branch": 3, "at": "q = (0, 1/5, 0)", "equivalent_wavevectors": 2, "frequency_cm-1": 62, "speed_km_per_s": 7.6, "lifetime_ps": 5.0, "percent_of_heat": 4.9}, {"branch": 2, "at": "q = (1/7, 0, 0)", "equivalent_wavevectors": 2, "frequency_cm-1": 46, "speed_km_per_s": 4.6, "lifetime_ps": 7.8, "percent_of_heat": 3.8}, {"branch": 2, "at": "q = (0, 1/5, 0)", "equivalent_wavevectors": 2, "frequency_cm-1": 37, "speed_km_per_s": 4.7, "lifetime_ps": 10, "percent_of_heat": 3.7}, {"branch": 3, "at": "q = (1/7, 0, 0)", "equivalent_wavevectors": 2, "frequency_cm-1": 78, "speed_km_per_s": 7.3, "lifetime_ps": 2.9, "percent_of_heat": 3.6}, {"branch": 2, "at": "q = (1/7, 0, 1/3)", "equivalent_wavevectors": 4, "frequency_cm-1": 69, "speed_km_per_s": 4.1, "lifetime_ps": 4.0, "percent_of_heat": 3.0}, {"branch": 1, "at": "q = (0, 1/5, 0)", "equivalent_wavevectors": 2, "frequency_cm-1": 33, "speed_km_per_s": 4.2, "lifetime_ps": 10, "percent_of_heat": 3.0}], "heat_capacity_weighted_anharmonic_linewidth_percent_of_frequency": 3.8, "cubic_forces_at_classical_thermal_displacements_percent_of_harmonic": 18, "four_phonon_percent_of_heat_carrying_phonons_scattering": 15, "tunnelling_percent_of_conductivity": 41}, "structure": {"cell": {"a": 4.931, "b": 8.504, "c": 9.164}, "sites": [["Ga", "4a", 0.1726, 0.032, 0], ["Ga", "4a", 0.19, 0.3516, 0.2147], ["Al", "4a", 0.171, 0.3457, 0.7979], ["Al", "4a", 0.1863, 0.6634, 0.9933], ["O", "4a", 0.0064, 0.173, 0.8577], ["O", "4a", 0.009, 0.4894, 0.3686], ["O", "4a", 0.0236, 0.824, 0.8801], ["O", "4a", 0.1439, 0.3354, 0.604], ["O", "4a", 0.1572, 0.6706, 0.629], ["O", "4a", 0.1568, 0.0072, 0.5977]], "relaxed_in": "r²SCAN", "starting_structure": "a calculated one from the Materials Project"}, "ground_state": {"method": "r²SCAN", "program": "dft", "energy_above_hull_meV_per_atom": 27, "magnetic_order": "none"}, "notes_on_the_results": {"notes": ["The conductivity would be 12% higher without four-phonon scattering, and unchanged in the relaxation-time approximation.", "Our own correction for the longest sound waves, which phono3py's mesh samples poorly, gives 13% of the conductivity.", "Tunnelling isn't calculated again for the mean values without four-phonon scattering, with one isotope of each element and in grains, but is held at 1.1 W/(m K).", "By the fitted force constants, the lowest optical mode at Γ is 96 cm⁻¹, moving the atoms mostly along a, with 67% of its kinetic energy on Ga (35% on Ga2 and 33% on Ga1) and 23% on O; and the lowest mode of the waves that double the cell, at q = (0, 0, 1/2), is 63 cm⁻¹, moving the atoms mostly along a, with 55% of its kinetic energy on Ga (27% on Ga2 and 27% on Ga1), 30% on O and 16% on Al.", "A separate calculation of its harmonic spectrum, by frozen waves, found no imaginary mode at its own wavevectors."]}, "run_times": {"this_property": ["Drawing of randomly displaced supercells: 6 s on 4 vCPUs (Intel Xeon).", "r²SCAN single point, 74 runs: from 10 s (120 atoms, 3 k-points) to 69 s (200 atoms, 6 k-points) on 16 vCPUs, summing to 34 min.", "r²SCAN DFPT permittivity and Born charges with their ground state (40 atoms, 24 k-points, further k-points of its own for the field's response): 4.6 min on 4 vCPUs (AMD EPYC 7R43).", "phono3py and FourPhonon, phonon Boltzmann transport with three-phonon scattering and randomly sampled four-phonon processes, after a fit of force constants to given forces (40 atoms, 105 three-phonon q-points): 15 min on 16 vCPUs (Intel Xeon).", "Together these used 13 vCPU-hours."]}}